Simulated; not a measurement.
{"formula": "RbPtPaTe3", "space_group": "Cmcm", "property": "spin–orbit splittings at the band edges", "method": {"name": "r²SCAN with spin–orbit coupling", "program": "dft", "known_error": "In our tests on 11 semiconductors with no atom heavier than tellurium, r²SCAN's split-off energies were typically 5% under the measured ones (in Carrier and Wei, arXiv:cond-mat/0403409), while its gaps are usually too narrow, and its spin splittings have had only one test against measurement (Sakano et al., arXiv:1205.3005)."}, "notes": ["The bands, and so the gap, were made self-consistent with spin–orbit coupling, with no atom moved.", "The crystal has an inversion, which with time reversal keeps every level twofold, so no band's spins are split.", "Coordinates of k are in the reciprocal axes of the conventional cell.", "The remaining notes are on the crystal's structure and ground state.", "Few compounds of Pa have been made, so a missing competing phase is likelier than usual.", "The ground state's two gaps alone don't show whether spin–orbit coupling has inverted the bands.", "Without spin–orbit coupling, a narrow gap in r²SCAN+rVV10 of a compound of Sb, Te, Hg or Tl can be too wide as well as too narrow.", "With spin–orbit coupling a gap in r²SCAN+rVV10 is usually too narrow, unless the bands are inverted, so it needn't be nearer the real one than the gap without."], "caution": "Some of these results are doubtful; see the notes after them.", "structure": {"cell": {"a": 4.247, "b": 16.45, "c": 10.902}, "sites": [["Rb", "4c", 0, 0.2502, 0.25], ["Pt", "4c", 0, 0.5259, 0.25], ["Pa", "4a", 0, 0, 0], ["Te", "4c", 0, 0.927, 0.25], ["Te", "8f", 0, 0.3722, 0.5579]], "relaxed_in": "r²SCAN+rVV10", "starting_structure": "a calculated one from the Alexandria database"}, "values": {"r²SCAN_gap_without_the_coupling_eV": 0.35, "r²SCAN_gap_with_the_coupling_eV": 0.23, "valence_top_at": "Γ", "conduction_bottom_at": "near k = (0.5, 0.17, 0)", "valence_spin_splitting_meV": 0, "valence_spin_splitting_coefficient_α_eV_Å": 0, "conduction_spin_splitting_meV": 0, "conduction_spin_splitting_coefficient_α_eV_Å": 0}, "ground_state": {"method": "r²SCAN+rVV10", "program": "dft", "energy_above_hull_meV_per_atom": 24, "magnetic_order": "none"}, "notes_on_the_results": {"notes": ["In so narrow a gap the coupling may have inverted the bands, which this calculation doesn't check.", "Without the coupling, neither edge is a threefold level that lies clear of the other bands, so no split-off energy is given."]}, "run_times": {"this_property": ["r²SCAN single point, 2 runs (12 atoms): 18 s (48 k-points) and 30 s (120 k-points) on 4 vCPUs (Intel Xeon).", "r²SCAN single point with band energies, 2 runs (12 atoms, 81 k-points): 18 s (bands at 37 k-points) and 24 s (bands at 107 k-points) on 16 vCPUs (Intel Xeon).", "r²SCAN+SOC single point with band energies (12 atoms, 40 k-points, with a search for the band edges over many further k-points): 21 s on 16 vCPUs (AMD EPYC).", "Together these used 20 vCPU-minutes."]}}